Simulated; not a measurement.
{"formula": "ZnRh2O4", "space_group": "Fd-3m", "property": "lattice thermal conductivity", "of": {"temperature_K": 300}, "method": {"name": "the phonons' Boltzmann equation with three-phonon, four-phonon and isotope scattering, and wave-like tunnelling between branches, on forces from r²SCAN", "program": "The DFT code, phono3py 4.13 and FourPhonon 1.3, with our own scripts for the force constants", "known_error": "In our test of r²SCAN near 300 K on 44 crystals that are bonded in three dimensions, it lay typically 13% above single crystals' measured values and 50% above polycrystals', and one in ten was off by a factor of 2."}, "notes": ["The crystal is taken as perfectly ordered, and any mixing of its elements on one kind of site, as in a solid solution, would usually lower the conductivity, and greatly if their masses differ widely.", "The conductivity is a mean over directions, for the perfect lattice as it is at 0 K, whether or not that survives to this temperature.", "The force constants were fitted to the forces in 44 randomly displaced supercells, with Born charges found by perturbation theory with r²SCAN.", "The strongest bonds set the cubic forces' share, which says little of a loosely held atom.", "The carriers' medians are weighted by the heat that each mode carries, and that of the free path needn't be the product of the other two. These medians follow whichever modes still carry the heat, so more scattering can raise them.", "Branches are counted from the lowest at each wavevector.", "The phonons' mesh has 729 wavevectors, and a listed mode's share of the heat is that of all its equivalent wavevectors together. The modes nearest Γ also stand for the longer waves that the mesh misses, so their shares, and those of the lowest frequencies, depend on the mesh.", "Tunnelling between branches is in the conductivity, and is left out of the shares of the heat and of the medians.", "The grains' walls are taken to scatter every phonon.", "Wavevectors q are in the reciprocal axes of the conventional cell.", "The remaining notes are on the crystal's structure and ground state.", "The gap of an oxide of Zn, Cd, In or tetravalent Sn in r²SCAN is often half the real one."], "structure": {"origin_choice": 2, "cell": {"a": 8.521}, "sites": [["Zn", "8a", 0.125, 0.125, 0.125], ["Rh", "16d", 0.5, 0.5, 0.5], ["O", "32e", 0.2599, 0.2599, 0.2599]], "relaxed_in": "r²SCAN", "starting_structure": "a measured one from the Crystallography Open Database"}, "values": {"conductivity_W_per_m_K": 53, "isotopically_pure_conductivity_W_per_m_K": 55, "conductivity_in_100_nm_grains_W_per_m_K": 21, "frequency_below_which_heat_is_carried_in_100_nm_grains_cm-1": {"50%": 117, "90%": 255}, "percent_of_heat_by_the_lowest_three_branches_in_100_nm_grains": 59, "lattice_thermal_diffusivity_mm2_per_s": 19, "isochoric_heat_capacity_MJ_per_m3_K": 2.78, "heat_carriers": {"median_free_path_nm": 180, "median_speed_km_per_s": 3.2, "median_lifetime_ps": 45, "percent_of_heat_capacity_that_carries_half_the_heat": 1.7}, "frequency_below_which_heat_is_carried_cm-1": {"50%": 80, "90%": 207}, "percent_of_heat_by_frequency_cm-1": {"0 to 25": 8, "25 to 50": 22, "50 to 75": 15, "75 to 100": 19, "100 to 125": 12, "125 to 150": 6, "150 to 175": 2, "175 to 200": 4, "200 to 225": 4, "225 to 250": 3, "over 250": 5}, "percent_of_heat_by_branch": {"1": 31, "2": 32, "3": 18, "4": 2, "5": 1, "6": 0, "7 to 42": 16}, "modes_that_carry_the_most_heat": [{"branch": 3, "at": "q = (1/9, 1/9, 1/9)", "equivalent_wavevectors": 8, "frequency_cm-1": 48, "speed_km_per_s": 6.3, "lifetime_ps": 100, "percent_of_heat": 4.1}, {"branch": 1, "at": "q = (1/9, 1/9, 1/9)", "equivalent_wavevectors": 8, "frequency_cm-1": 22, "speed_km_per_s": 3.0, "lifetime_ps": 460, "percent_of_heat": 4.1}, {"branch": 2, "at": "q = (1/9, 1/9, 1/9)", "equivalent_wavevectors": 8, "frequency_cm-1": 22, "speed_km_per_s": 3.0, "lifetime_ps": 460, "percent_of_heat": 4.1}, {"branch": 2, "at": "q = (1/3, 1/9, 1/9)", "equivalent_wavevectors": 24, "frequency_cm-1": 45, "speed_km_per_s": 3.1, "lifetime_ps": 160, "percent_of_heat": 3.3}, {"branch": 1, "at": "q = (2/9, 0, 0)", "equivalent_wavevectors": 6, "frequency_cm-1": 27, "speed_km_per_s": 3.2, "lifetime_ps": 440, "percent_of_heat": 3.2}, {"branch": 2, "at": "q = (2/9, 0, 0)", "equivalent_wavevectors": 6, "frequency_cm-1": 27, "speed_km_per_s": 3.2, "lifetime_ps": 440, "percent_of_heat": 3.2}, {"branch": 1, "at": "q = (1/3, 1/9, 1/9)", "equivalent_wavevectors": 24, "frequency_cm-1": 45, "speed_km_per_s": 3.3, "lifetime_ps": 130, "percent_of_heat": 3.1}, {"branch": 3, "at": "q = (1/3, 1/9, 1/9)", "equivalent_wavevectors": 24, "frequency_cm-1": 89, "speed_km_per_s": 5.9, "lifetime_ps": 35, "percent_of_heat": 2.6}], "heat_capacity_weighted_anharmonic_linewidth_percent_of_frequency": 0.34, "cubic_forces_at_classical_thermal_displacements_percent_of_harmonic": 14, "four_phonon_percent_of_heat_carrying_phonons_scattering": 6, "tunnelling_percent_of_conductivity": 1}, "ground_state": {"method": "r²SCAN", "program": "dft", "energy_above_hull_meV_per_atom": 0, "magnetic_order": "none"}, "notes_on_the_results": {"notes": ["The conductivity would be 7% higher without four-phonon scattering, and unchanged in the relaxation-time approximation.", "Our own correction for the longest sound waves, which phono3py's mesh samples poorly, gives 11% of the conductivity.", "By the fitted force constants, the lowest optical mode at Γ is 170 cm⁻¹, with 96% of its kinetic energy on Zn; and the lowest mode of the waves that double the cell, at L, is 92 cm⁻¹, moving the atoms mostly across the wavevector, with 64% of its kinetic energy on Rh, 19% on O and 17% on Zn.", "A separate calculation of its harmonic spectrum, by frozen waves, found no imaginary mode at its own wavevectors."]}, "run_times": {"this_property": ["Drawing of randomly displaced supercells: 2 s on 4 vCPUs (Intel Xeon).", "r²SCAN single point, 40 runs: from 9 s (56 atoms, 9 k-points) to 38 s (70 atoms, 3×3×3 k-mesh) on 16 vCPUs (AMD EPYC), summing to 10 min.", "r²SCAN single point, 8 runs (42 atoms, 12 k-points): 20 to 22 s each on 4 vCPUs (AMD EPYC), summing to 2.8 min.", "r²SCAN DFPT permittivity and Born charges with their ground state (14 atoms, 5×5×5 k-mesh, further k-points of its own for the field's response): 18 s on 16 vCPUs (AMD EPYC).", "phono3py and FourPhonon, phonon Boltzmann transport with three-phonon scattering and randomly sampled four-phonon processes, after a fit of force constants to given forces (14 atoms, 729 three-phonon q-points): 4.3 min on 16 vCPUs (AMD EPYC).", "Together these used 4.2 vCPU-hours."]}}